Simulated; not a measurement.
{"formula": "CdS", "space_group": "P6_3mc", "property": "the elastic constants, and the bulk, shear and Young's moduli", "method": {"name": "small strains, starting from the crystal as relaxed in r²SCAN+rVV10", "program": "our DFT code", "run_in": "r²SCAN+rVV10", "as_run": ["Our DFT code strained the relaxed crystal, in r²SCAN+rVV10."], "in_general": "The cell is strained slightly along each independent direction, its atoms are relaxed, and the elastic constants are read from the stresses, in the ground state's own method and magnetic order. The moduli are Hill's means for a dense polycrystal at 0 K. They say how a perfect crystal gives at first, and nothing of when it yields or breaks. Our DFT code, VASP or ABINIT gives the forces and stresses, and our own scripts fit the constants to them. Outside our DFT code they also relax the atoms, and they correct VASP's stress for its cutoff."}, "notes": ["Our DFT code strained the relaxed crystal, in r²SCAN+rVV10."], "values": {"bulk_modulus_in_GPa": 63, "shear_modulus_in_GPa": 16, "Young's_modulus_in_GPa": 44}, "structure": {"cell": {"a": 4.146, "c": 6.731}, "sites": [["Cd", "2b", "1/3", "2/3", 0], ["S", "2b", "1/3", "2/3", 0.3773]], "relaxed_in": "r²SCAN+rVV10", "starting_structure": "a measured one from the Crystallography Open Database"}, "notes_on_the_results": {"notes": ["Elastic constants in GPa (atoms relaxed under strains of about 1%, x along a and y in the plane of a and b): C₁₁ = 85.3, C₁₂ = 55.2, C₁₃ = 47.9, C₃₃ = 93.8, C₄₄ = 13.9.", "A polycrystal, by Hill's mean: bulk modulus 62.9 GPa, shear modulus 15.8 GPa, Young's modulus 43.8 GPa, Poisson's ratio 0.38."]}, "run_times": {"this_calculation": ["Our DFT code, r²SCAN+rVV10 relaxation in a fixed cell for the elastic constants, 4 runs (4 atoms, 245 k-points, 3 steps): 13 to 32 s each on 4 vCPUs (Intel Xeon), summing to 76 s.", "Our DFT code, r²SCAN+rVV10 relaxation in a fixed cell for the elastic constants (4 atoms, 245 k-points, 3 steps): 14 s on 16 vCPUs (Intel Xeon).", "Together these used 8.8 vCPU-minutes."]}}